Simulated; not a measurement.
{"formula": "Ni5Ga2Te4", "space_group": "P-3m1", "property": "orbital make-up of the electronic states", "method": {"name": "r²SCAN+rVV10, with Löwdin's projections of the states", "program": "our DFT code", "known_error": "In our tests on 61 crystals, our DFT code and VASP agreed within 0.05 eV on a centre and 1 point on a share nine times in ten, but another choice of orbitals often changes a share by 10 to 60% of itself, and typically moves a centre by 0.1 eV, or by 0.3 for an early metal's d and 0.7 for a metal's p."}, "notes": ["Our DFT code projects the states on free atoms' orbitals, made orthogonal by Löwdin's method, and our own script averages over energy, so counts and shares are approximate.", "A shell's centre is the mean energy of the middle 80% of its filled states, over all its element's atoms, and its marks are the means around their 10% and 90% points. Its count includes its share of the bonds, so a formally empty shell has one too.", "Energies are from the Fermi level, and states are counted down to −12 eV, or −17 for Ga 4s, Ga 4p, Te 5s and Te 5p. A shell may have gaps between its marks, so its centre is a mean and needn't be a level. Weight in a distant band can pull a mark far out, and the centre too.", "Densities of states are of both spins, and are converged to about 5%, except beside narrow peaks and in dips. Those at the Fermi level are averaged over about 0.1 eV, so beside a steep edge they take in its tail.", "The rest of the states lies in shells that aren't named, such as most elements' outer s, or in no orbital, as between the atoms. Most metals' empty p shells aren't projected on, so their neighbours' counts and shares take in part of that weight.", "These states are calculated without spin–orbit coupling, which would split Te 5p."], "values": {"filled_shells": {"Ni 3d": {"electrons_per_atom": 8.9, "centre_eV": -2.08, "lower_mark_eV": -3.8, "upper_mark_eV": -0.9}, "Ga 4s": {"electrons_per_atom": 1.4, "centre_eV": -6.35, "lower_mark_eV": -8.2, "upper_mark_eV": -2.5}, "Ga 4p": {"electrons_per_atom": 2.2, "centre_eV": null, "lower_mark_eV": null, "upper_mark_eV": -0.8}, "Te 5s": {"electrons_per_atom": 1.8, "centre_eV": -11.98, "lower_mark_eV": -13.5, "upper_mark_eV": -6.4}, "Te 5p": {"electrons_per_atom": 4.2, "centre_eV": -4.04, "lower_mark_eV": -6.9, "upper_mark_eV": -0.9}}, "states_at_the_fermi_level_per_eV_per_atom": 0.5, "mean_states_per_eV_per_atom_in_ranges_from_the_fermi_level": {"−1.5 to 0 eV": 0.96, "−0.3 to 0 eV": 0.64, "0 to 0.3 eV": 0.49, "0 to 1.5 eV": 0.4}, "shares_at_the_fermi_level_percent": {"Ni 3d": 49, "Te 5p": 35, "Ga 4p": 7, "Te 5s": 2, "Ga 4s": 2, "the rest": 5}, "states_at_the_fermi_level_per_eV_per_atom_of_its_element": {"Ni 3d": 0.55, "Ga 4s": 0.054, "Ga 4p": 0.19, "Te 5s": 0.027, "Te 5p": 0.48}}, "structure": {"cell": {"a": 3.814, "c": 15.4}, "sites": [["Ni", "1a", 0, 0, 0], ["Ni", "2c", 0, 0, 0.1703], ["Ni", "2c", 0, 0, 0.3284], ["Ga", "2d", "1/3", "2/3", 0.254], ["Te", "2d", "1/3", "2/3", 0.593], ["Te", "2d", "1/3", "2/3", 0.9081]], "relaxed_in": "r²SCAN+rVV10", "starting_structure": "a calculated one from the Materials Project"}, "ground_state": {"method": "r²SCAN+rVV10", "program": "our DFT code", "energy_above_hull_meV_per_atom": 74, "magnetic_order": "none"}, "notes_on_the_results": {"notes": ["Part of Ga 4p lies far down, among the s bands, which pull its lower mark down to −10.0 eV, and can pull its centre too, which comes out at −3.53 eV, so neither is given as a value.", "Within 1.5 eV of the Fermi level the density of states, per eV and atom and averaged over about 0.1 eV, is highest (2.01) at the lower end of that range. Within 1.5 eV of the Fermi level it is lowest (0.26) at +1.35 eV."]}, "run_times": {"this_property": ["Our DFT code, r²SCAN+rVV10 single point with density of states (11 atoms, 363 k-points, 2,000-point k-mesh for the density of states): 35 s on 16 vCPUs (Intel Xeon)."]}}